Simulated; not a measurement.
{"formula": "CeIrGe3", "space_group": "I4mm", "property": "magnetic ground state among collinear orders", "method": {"name": "r²SCAN", "program": "dft", "known_error": "On compounds of Ce, Yb and the actinides in our tests, it told rightly whether a magnet has a net moment or is an antiferromagnet in 29 of 41, and gave moments to 30 of 43 that have no magnetic order."}, "notes": ["The moments are spins alone, and a site's is that within a sphere whose radius is about 0.4 of its atom's shortest bond.", "The values with spin–orbit coupling rest on a further run, with no atom moved and the spins started along c. All the others leave it out. A small change in Ce's spin doesn't show that the coupling matters little.", "r²SCAN leaves the 4f electron of trivalent Ce at the Fermi level, which can make an insulator a metal. A partly filled 4f shell has several states in r²SCAN, and a calculation can end in one that is up to 0.1 eV per atom above the lowest.", "r²SCAN can give a metal moments that are too large, or that the real one lacks, and can choose the wrong order.", "The moment on Ce is the spin alone, without the orbital moment, which opposes the spin and is usually larger."], "caution": "Some of these results are doubtful; see the notes after them.", "values": {"magnetic_order": "antiferromagnetic", "kind_of_order_is_decided_in_this_method": true, "net_moment_μB_per_formula_unit": 0.0, "site_moments_μB": {"Ce": [0.97, -0.97]}, "with_spin_orbit": {"sizes_of_spin_moments_μB": {"Ce": 0.95}}, "without_it_on_the_same_k_points": {"sizes_of_spin_moments_μB": {"Ce": 0.97}}, "list_of_orders": [{"order": "the ground state's order (spins opposed in half of the Ce–Ce pairs at 4.42 Å and half at 5.92 Å)", "energy_meV_per_magnetic_atom": -4.9}, {"order": "parallel spins", "energy_meV_per_magnetic_atom": 0}, {"order": "spins opposed in all of the Ce–Ce pairs at 4.42 Å and half at 5.92 Å", "energy_meV_per_magnetic_atom": 1.7}, {"order": "spins opposed in none of the Ce–Ce pairs at 4.42 Å and all at 5.92 Å", "energy_meV_per_magnetic_atom": 3.3}]}, "structure": {"cell": {"a": 4.419, "c": 10.062}, "sites": [["Ce", "2a", 0, 0, 0], ["Ir", "2a", 0, 0, 0.3387], ["Ge", "2a", 0, 0, 0.5767], ["Ge", "4b", 0, 0.5, 0.2346]], "relaxed_in": "r²SCAN", "starting_structure": "a calculated one from the Materials Project"}, "measured": ["The measured magnetic order of its Ce atoms is antiferromagnetic, at low temperature (quoted by Kimura and Bonalde, arXiv:1201.1648, 2012).", "A real order can be non-collinear, or repeat over a longer distance than any of the few arrangements that are calculated."], "ground_state": {"method": "r²SCAN", "program": "dft", "energy_above_hull_meV_per_atom": 0}, "notes_on_the_results": {"notes": ["By their coarse meshes of k-points, the list's energies can be several meV off.", "Spins are opposed in half of the Ce–Ce pairs at 4.42 Å and in half at 5.92 Å. The spins form alternating (101) layers, 4.0 Å apart.", "This is the lowest state found from five collinear starts. The list's distances and energies, per Ce, are from rougher runs with fewer k-points, on the structure relaxed from parallel spins. With the full k-points, and relaxed only where that promised a gain, this state lies 4.2 meV per Ce below parallel spins. Relaxing this order promised next to no gain, so its structure is the one to which the parallel start relaxed. The list leaves out the state without moments, which lies at +278."]}}